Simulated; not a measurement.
{"formula": "CuIn5", "space_group": "I4/mcm", "property": "plasma frequency and Fermi velocity", "method": {"name": "r²SCAN", "program": "The DFT code and BoltzTraP2 26.3.1", "known_error": "In our tests on 28 metals, its plasma frequencies missed the measured ones by 13% in the median and were mostly too high, most of all in the magnets Fe and FeSn, at 1.7 and 2.6 times the measured."}, "notes": ["BoltzTraP2 interpolated the bands from 3610 irreducible k-points. The sums over the Fermi surface are at 300 K, without spin–orbit coupling. The plasma frequency is Drude's, unscreened. All electrons are taken to have one mean free path λ, which isn't calculated. Correlations that make electrons heavier are left out."], "structure": {"cell": {"a": 7.006, "c": 11.401}, "sites": [["Cu", "4a", 0, 0, 0.25], ["In", "4c", 0, 0, 0], ["In", "16l", 0.1542, 0.6542, 0.1421]], "relaxed_in": "r²SCAN", "starting_structure": "a calculated one from the Alexandria database"}, "values": {"plasma_frequency_eV": 6.34, "rms_fermi_velocity_1e5_m_per_s": 10.1, "resistivity_times_mean_free_path_1e-16_ohm_m2": 13.2, "lowest_plasma_frequency_eV": 5.65, "highest_plasma_frequency_eV": 7.53, "resistivity_times_mean_free_path_along_best_axis_1e-16_ohm_m2": 9.64, "resistivity_times_mean_free_path_along_worst_axis_1e-16_ohm_m2": 16.2}, "ground_state": {"method": "r²SCAN", "program": "dft", "energy_above_hull_meV_per_atom": 63, "magnetic_order": "none"}, "notes_on_the_results": {"notes": ["The plasma frequency is 5.65 eV in the ab plane and 7.53 along c, with a root mean square of 6.34. On their own k-mesh, these sums have 0.35 states per eV and atom at the Fermi level.", "The resistivity times λ is 16.2 × 10⁻¹⁶ Ω m² in the ab plane and 9.64 along c, with a harmonic mean of 13.2."]}, "run_times": {"this_property": ["r²SCAN single point with band energies (12 atoms, 200 k-points, bands at 34 k-points): 25 s on 4 vCPUs (Intel Xeon).", "r²SCAN single point with band energies, 12 runs (12 atoms, 200 k-points): from 17 s (bands at 84 k-points) to 68 s (bands at 1,203 k-points) on 16 vCPUs, summing to 8.6 min.", "BoltzTraP2, band interpolation and Boltzmann transport, 5 runs (12 atoms, 8 bands): from 8 s (34 irreducible k-points) to 20 s (1,221 irreducible k-points) on 4 vCPUs (AMD EPYC), summing to 72 s.", "BoltzTraP2, band interpolation and Boltzmann transport (12 atoms, 8 bands, 3,610 irreducible k-points): 69 s on 32 vCPUs (AMD EPYC).", "Together these used 3.0 vCPU-hours."]}}